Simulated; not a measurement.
{"formula": "RbMn3O8", "space_group": "C2/m", "property": "relaxed structure and formation energy", "method": {"name": "r²SCAN+U (U = 1.7 eV on Mn)", "program": "dft", "known_error": "On oxides and halides with a U in our tests, it missed measured formation enthalpies by 0.03 eV per atom and volumes by 1% on average. Its competing phases and elements may have used any of our builds. Put on one zero, their energies agreed within 0.13 meV per atom in nine of ten, but about one magnetic run in fifty ended in another state."}, "notes": ["A learned potential took the relaxation's first steps, and DFT finished it. No distortion of lower symmetry was looked for, except any that an order of spins or orbitals brings, so the crystal may be unstable against one.", "The hull is built from a list of measured and predicted phases of these elements, in the same method. Most of those were relaxed by a learned potential and then loosely by DFT, which in a few left the potential's cell as it was.", "The energies of the metals with a U, and of O₂, F₂ and Cl₂, each have a shift that is fitted to measured formation enthalpies.", "A label such as Mn1 counts that element's sites, in the structure's order.", "The formation energy is relative to bcc Rb, Mn's fitted energy and O₂'s fitted energy.", "Its gap is called direct or indirect in the zone of the magnetic cell, which is 4 times as large as the crystal's primitive cell and folds its bands.", "In our tests on oxides, the gap in r²SCAN with a U missed measured ones by 0.5 eV on average, and was about as often too wide as too narrow.", "r²SCAN+U can choose the wrong magnetic order, or give one to a crystal that really has none."], "caution": "Some of these results are doubtful; see the notes after them.", "structure": {"cell": {"a": 8.045, "b": 5.423, "c": 8.048, "beta": 99.07}, "sites": [["Rb", "2a", 0, 0, 0], ["Mn", "2c", 0, 0, 0.5], ["Mn", "4i", 0.3921, 0, 0.6912], ["O", "4i", 0.2355, 0, 0.5257], ["O", "4i", 0.3244, 0, 0.8675], ["O", "8j", -0.0078, 0.2458, 0.3267]], "relaxed_in": "r²SCAN+U (U = 1.7 eV on Mn)", "before_relaxation": {"source": "a guess, made by putting other elements into another crystal's structure, and relaxing or resizing it with learned potentials", "space_group": "C2/m", "cell": {"a": 8.313, "b": 5.313, "c": 8.063, "beta": 95.56}, "sites": [["Rb", "2a", 0, 0, 0], ["Mn", "2c", 0, 0, 0.5], ["Mn", "4i", 0.3769, 0, 0.6892], ["O", "4i", 0.2269, 0, 0.5329], ["O", "4i", 0.3097, 0, 0.8693], ["O", "8j", 0.0079, 0.2437, 0.3306]]}}, "values": {"formation_energy_eV_per_atom": -1.451, "energy_above_hull_meV_per_atom": 218, "band_gap_eV": 0.09, "gap_is_direct": false, "least_direct_gap_eV": 0.15, "density_g_per_cm3": 3.62, "volume_Å3_per_atom": 14.45, "magnetic_order": "antiferromagnetic", "kind_of_order_is_decided_in_this_method": false, "net_moment_μB_per_formula_unit": 0.0, "dimensions_of_bonding": 3, "is_polar": false, "nearest_neighbours_Å": {"Mn–O": 1.6, "Rb–O": 2.96}, "neighbours": {"Rb": "10 O (4 at 2.96, 2 at 2.97 and 4 at 3.16 Å)", "Mn1": "6 O (2 at 1.87 and 4 at 1.92 Å) [MnO₆ octahedron]", "Mn2": "4 O (1 at 1.60 and 3 at 1.68 Å) [MnO₄ tetrahedron]", "O1": "2 Mn at 1.68 and 1.87 Å (135° apart)", "O2": "1 Mn at 1.60 Å and 3 Rb (1 at 2.97 and 2 at 3.16 Å)", "O3": "2 Mn at 1.68 and 1.92 Å (132° apart) and 1 Rb at 2.96 Å"}, "shortest_distances_of_other_pairs_Å": {"Mn–Mn": 3.28, "Rb–Mn": 3.69}, "lowest_mixture_of_other_formulas": [{"formula": "RbMn6O12", "space_group": "P-1", "share_of_atoms": 0.792, "formation_energy_eV_per_atom": -1.944, "structure_is_from": "the Materials Project"}, {"formula": "RbO3", "space_group": "P2_1/c", "share_of_atoms": 0.167, "formation_energy_eV_per_atom": -0.778, "structure_is_from": "the Materials Project"}, {"formula": "O2", "share_of_atoms": 0.042}], "energy_above_that_mixture_meV_per_atom": 218}, "notes_on_the_results": {"notes": ["Through its 6 O, Mn1 shares corners with 6 Mn (Mn–O–Mn 132 to 135°). Through its 4 O, Mn2 shares corners with 3 Mn (Mn–O–Mn 132 to 135°). That count leaves out Rb.", "Another structure of this formula, one built by analogy with a form of RbV₃O₈, in space group P2_1/m, lies 16 meV per atom above the crystal.", "The magnetic order is undecided, since the lowest states are too close to rank with confidence.", "In its magnetic order, a distortion shifts atoms by up to 0.04 Å, which is averaged out in the structure that is given. Before that averaging, Mn1 has 6 O at 1.85 to 1.94 Å.", "Occupations of the d shells' natural orbitals, out of 1 for each spin, with U = 1.7 eV on Mn: Mn1, majority 0.98 × 3, 0.59, 0.53 and minority 0.28, 0.25, 0.14, 0.11, 0.09; Mn2, majority 0.91, 0.86, 0.52, 0.51, 0.48 and minority 0.42, 0.40 × 2, 0.31, 0.29.", "The electrons with a U may settle in several states, and this is the lowest that a search found in this cell."]}, "run_times": {"relaxation_and_ground_state": ["The learned potential PET-OMat, first guess at the structure, which DFT may not use (12 atoms): 9 s on 4 vCPUs (AMD EPYC).", "r²SCAN+U single point, 16 runs (12 atoms): from 15 s (108 k-points, light settings) to 76 s (63 k-points, spin-polarised) on 4 vCPUs (Intel Xeon), summing to 8.7 min.", "r²SCAN+U single point, 28 runs (spin-polarised): from 4 s (12 atoms, 120 k-points, light settings) to 1.8 min (48 atoms, 144 k-points) on 16 vCPUs, summing to 11 min.", "r²SCAN+U search for the lowest filling of the orbitals, 2 runs (spin-polarised, light settings): 38 s (12 atoms, 18 k-points) and 66 s (48 atoms, 5 k-points) on 4 vCPUs (Intel Xeon).", "r²SCAN+U relaxation, 6 runs (spin-polarised): from 16 s (12 atoms, 240 k-points, 7 steps) to 2.4 min (24 atoms, 112 k-points, 8 steps) on 16 vCPUs, summing to 6.9 min.", "r²SCAN+U single point with band energies, 2 runs (48 atoms, 144 k-points, spin-polarised): 45 s (bands at 39 k-points) and 2.8 min (bands at 97 k-points) on 16 vCPUs.", "Together these used 6.3 vCPU-hours."]}}